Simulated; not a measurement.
{"formula": "Ag5SbS4", "space_group": "Cmc2_1", "property": "the gap in a hybrid whose exact exchange follows the crystal's screening at every distance", "method": {"name": "a range-separated dielectric-dependent hybrid, starting from the crystal as relaxed in r²SCAN", "program": "dft", "run_in": "DD-RSH-CAM with spin–orbit coupling", "in_general": "DD-RSH-CAM (Chen et al., 2018, Phys. Rev. Materials 2, 073803) has full exact exchange at short range, and at long range a share 1/ε∞, by r²SCAN. Elements beyond Ni bring spin–orbit coupling, except beside some lanthanides. Zero-point motion is omitted. On 37 semiconductors without O or Cu, at measured cells, its mean error was 0.16 eV, and plain HSE06's 0.22. Many oxides' gaps are 0.5 to 1 eV too wide. The DFT code gives the permittivity, the screening and the levels. Our own scripts fit the range, and find the band edges, taking levels between the k-mesh's points from a like hybrid of shorter range."}, "notes": ["The DFT code calculated the crystal as relaxed in r²SCAN, with no atom moved, and made its orbitals self-consistent in the dielectric-dependent hybrid DD-RSH-CAM. Here its share of exact exchange falls from 100% at short range to 11.5% at long range, and the rest is PBE's. The share is half way down when two electrons are 0.37 Å apart."], "structure": {"cell": {"a": 7.79, "b": 12.387, "c": 8.811}, "sites": [["Ag", "4a", 0, 0.1426, 0], ["Ag", "8b", 0.1927, 0.0592, 0.3485], ["Ag", "8b", 0.1845, 0.3776, 0.161], ["Sb", "4a", 0, 0.3267, 0.5645], ["S", "4a", 0, 0.0254, 0.6522], ["S", "4a", 0, 0.4843, 0.9713], ["S", "8b", 0.2318, 0.2659, 0.3974]], "relaxed_in": "r²SCAN", "starting_structure": "a measured one from the Crystallography Open Database"}, "values": {"band_gap_by_DD-RSH-CAM_in_eV": 1.77, "excess_of_the_least_direct_gap_over_the_band_gap_by_DD-RSH-CAM_in_eV": 0, "electronic_permittivity_by_r²SCAN": 8.71, "inverse_range_of_the_screening_in_Å⁻¹": 1.3}, "notes_on_the_results": {"notes": ["The share at long range is the inverse of the electronic permittivity, which by perturbation theory in r²SCAN is 8.71, the mean of the principal values 8.52, 8.57 and 9.05.", "The inverse range, μ = 1.30 Å⁻¹, is fitted to the screening, as calculated at 1766 wavevectors in the random-phase approximation on r²SCAN's bands.", "Band gap in DD-RSH-CAM, with spin–orbit coupling: 1.77 eV, direct, at Γ. Without the coupling the band gap is 1.79 eV. The change that the coupling makes was found on a coarser k-mesh."]}, "run_times": {"this_calculation": ["r²SCAN DFPT permittivity and Born charges with their ground state (20 atoms, 60 k-points, further k-points of its own for the field's response): 3.0 min on 16 vCPUs (AMD EPYC).", "RPA@r²SCAN dielectric matrix at one q-point with its ground state (20 atoms, 2 k-points, 1,773 empty bands, 150 eV screening cutoff): 63 s on 16 vCPUs (AMD EPYC).", "DD-RSH-CAM single point, 2 runs (20 atoms): 2.0 min (16 k-points) and 4.9 min (45 k-points) on 16 vCPUs (AMD EPYC).", "DD-RSH-CAM's screened stand-in single point with band energies, 2 runs (20 atoms): 2.6 min (16 k-points, bands at 3 k-points) and 6.8 min (45 k-points, bands at 5 k-points) on 16 vCPUs (AMD EPYC).", "r²SCAN+SOC single point with band energies (20 atoms, 16 k-points, with a search for the band edges over many further k-points): 33 s on 16 vCPUs (AMD EPYC).", "DD-RSH-CAM+SOC single point (20 atoms, 16 k-points): 11 min on 32 vCPUs (AMD EPYC).", "DD-RSH-CAM's screened stand-in+SOC single point with band energies (20 atoms, 16 k-points, bands at 1 k-point): 13 min on 16 vCPUs (AMD EPYC).", "Together these used 15 vCPU-hours."]}}